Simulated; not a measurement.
{"formula": "TlCu2OsCl8", "space_group": "P-1", "property": "electric field gradients and quadrupole couplings", "method": {"name": "r²SCAN+U+rVV10 (U = 3 eV on Cu)", "program": "dft", "known_error": "These runs use the DFT code's usual PAW data, as the ground state did."}, "notes": ["The gradients are for atoms at rest. Vzz is the tensor's principal value of largest size. A coupling is the size of eQVzz/h, for the isotope's tabulated quadrupole moment Q (Stone, IAEA, INDC(NDS)-0833, 2021). A site's number counts its element's sites in the structure's order.", "Spin–orbit coupling is left out, which can move the gradients at and beside Tl and Os. In our tests it moved some heavy elements' by next to nothing, and Bi's in Bi₂Se₃ by over half.", "We haven't compared a gradient at Tl and Os with measurement, so the known error doesn't cover it.", "The gradients are those of the magnetic state, whose order, uneven filling of the orbitals or slight distortion can give a site a gradient or an asymmetry that the structure's symmetry forbids. Where it makes a site's atoms differ, the largest is given. An NQR line leaves out the hyperfine field of that order, which would split it.", "The gradient at Os depends on how its open d shell is filled, which spin–orbit coupling, left out here, can change. In our tests on four salts of Fe with nearly degenerate d orbitals, the splittings were mostly 1.6 to 3 times too large.", "The remaining notes are on the crystal's structure and ground state.", "The magnetic orders were compared without spin–orbit coupling, which is strong on Os, and can change which is lowest.", "r²SCAN+U+rVV10 can choose the wrong magnetic order, or give one to a crystal that really has none."], "caution": "The crystal's structure or ground state is in some doubt; see the notes after the results.", "structure": {"cell": {"a": 5.922, "b": 6.466, "c": 8.047, "alpha": 72.69, "beta": 80.7, "gamma": 85.3}, "sites": [["Tl", "1a", 0, 0, 0], ["Cu", "2i", 0.4741, 0.5241, 0.8115], ["Os", "1g", 0, 0.5, 0.5], ["Cl", "2i", 0.076, 0.5149, 0.7747], ["Cl", "2i", 0.1642, 0.8291, 0.3698], ["Cl", "2i", 0.3501, 0.3135, 0.4619], ["Cl", "2i", 0.5101, 0.7729, 0.9579]], "relaxed_in": "r²SCAN+U+rVV10 (U = 3 eV on Cu)", "starting_structure": "a calculated one from the Alexandria database"}, "values": {"sites": {"Tl": {"Vzz_1e21_V_per_m2": -10.2, "asymmetry": 0.33}, "Cu": {"Vzz_1e21_V_per_m2": -3.28, "asymmetry": 0.4, "isotope": "63Cu", "quadrupole_coupling_size_MHz": 17.4, "highest_NQR_line_MHz": 8.95}, "Os": {"Vzz_1e21_V_per_m2": 16.7, "asymmetry": 0.21, "Vzz_axis": "at 42° to its shortest bond (to Cl)", "isotope": "189Os", "quadrupole_coupling_size_MHz": 347, "highest_NQR_line_MHz": 175}, "Cl1": {"Vzz_1e21_V_per_m2": 16.8, "asymmetry": 0.33, "isotope": "35Cl", "quadrupole_coupling_size_MHz": 33.2, "highest_NQR_line_MHz": 16.9}, "Cl2": {"Vzz_1e21_V_per_m2": 15.6, "asymmetry": 0.28, "isotope": "35Cl", "quadrupole_coupling_size_MHz": 30.9, "highest_NQR_line_MHz": 15.7}, "Cl3": {"Vzz_1e21_V_per_m2": 15.8, "asymmetry": 0.77, "isotope": "35Cl", "quadrupole_coupling_size_MHz": 31.2, "highest_NQR_line_MHz": 17.1}, "Cl4": {"Vzz_1e21_V_per_m2": -7.58, "asymmetry": 0.77, "isotope": "35Cl", "quadrupole_coupling_size_MHz": 15.0, "highest_NQR_line_MHz": 8.19}}}, "ground_state": {"method": "r²SCAN+U+rVV10", "program": "dft", "energy_above_hull_meV_per_atom": 40, "magnetic_order": "antiferromagnetic"}, "notes_on_the_results": {"notes": ["By Löwdin's projections in the DFT code, Os's d orbitals hold 6.36 electrons, and dxy + dx²−y² − (dxz + dyz)/2 − dz² is +0.32, with z along the axis of Vzz. These counts move charge from anions to cations, so they compare only between sites with like neighbours, and to about 0.03 electron. A positive imbalance makes Vzz more positive, but uneven p orbitals, which aren't counted, often outweigh it.", "At Tl, Cu, Cl1, Cl2, Cl3 and Cl4, a coarser mesh of k-points may change the gradient by up to a quarter, or by 0.04 × 10²¹ V/m² where it is small.", "The remaining notes are on the crystal's structure and ground state.", "The electrons with a U may settle in several states, and this is the lowest that a search found in this cell.", "The crystal comes out as a metal with its U, which suits insulators: a U favours moments, and an order of charges or orbitals that would open a gap can be missed.", "Spin–orbit coupling takes the ground state's density of states at the Fermi level from 0.18 to 0.22 per eV per atom."]}, "run_times": {"this_property": ["r²SCAN+U+rVV10 single point with electric field gradients (24 atoms, 336 k-points, spin-polarised): 5.7 min on 16 vCPUs (Intel Xeon).", "r²SCAN+U+rVV10 single point with electric field gradients on a coarser k-mesh as a check (24 atoms, 168 k-points, spin-polarised): 2.3 min on 16 vCPUs (Intel Xeon).", "r²SCAN+U+rVV10 single point (24 atoms, 168 k-points, spin-polarised): 3.4 min on 16 vCPUs (Intel Xeon).", "Together these used 3.0 vCPU-hours."]}}